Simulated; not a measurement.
{"formula": "BaAg2GeSeS3", "space_group": "P1", "property": "Bader charges", "method": {"name": "r²SCAN+rVV10, with Bader's analysis of the density", "program": "our DFT code", "known_error": "In our tests on over 100 crystals, our DFT code's and VASP's mean charges of an element differed by 0.01 e in the median, and by about 0.3 e at most, in perchlorates, where our DFT code's match a calculation with all the electrons."}, "notes": ["A Bader charge is not an oxidation state: in a salt it's usually smaller, and in an alloy it also counts how the atoms share the space.", "Our own script averages the atoms' charges, and gives any maximum of the density on a bond between two like atoms of a non-metal or metalloid to those atoms.", "The remaining notes are on the crystal's structure and ground state.", "r²SCAN+rVV10 puts Cu's and Ag's filled d levels too high, so such a compound's gap is typically 0.6 to 1.1 eV too narrow, and can close."], "structure": {"cell": {"a": 6.277, "b": 6.322, "c": 6.339, "alpha": 112.53, "beta": 114.52, "gamma": 100.87}, "sites": [["Ag", "1a", 0, 0, 0], ["Ag", "1a", 0.4023, 0.3737, 0.0019], ["Ba", "1a", 0.2057, 0.6828, 0.5144], ["Ge", "1a", 0.6871, 0.1674, 0.4903], ["Se", "1a", 0.0421, 0.5291, 0.8887], ["S", "1a", 0.3405, 0.1977, 0.4896], ["S", "1a", 0.669, 0.1493, 0.1257], ["S", "1a", 0.7282, 0.8301, 0.5014]], "relaxed_in": "r²SCAN+rVV10", "starting_structure": "a calculated one from the Open Quantum Materials Database"}, "values": {"mean_charges_e": {"Ag": 0.36, "Ba": 1.51, "Ge": 1.34, "Se": -0.79, "S": -0.93}, "mean_basin_volumes_Å3": {"Ag": 21.4, "Ba": 26.3, "Ge": 13.0, "Se": 29.8, "S": 26.9}}, "ground_state": {"method": "r²SCAN+rVV10", "program": "our DFT code", "energy_above_hull_meV_per_atom": 2, "magnetic_order": "none"}, "run_times": {"this_property": ["Our DFT code, r²SCAN+rVV10 single point with Bader charges (8 atoms, 6×6×6 k-mesh): 17 s on 16 vCPUs (AMD EPYC)."]}}